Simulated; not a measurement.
{"formula": "HgN2F2", "space_group": "C2/m", "property": "orbital make-up of the electronic states", "method": {"name": "r²SCAN+rVV10, with Löwdin's projections of the states", "program": "our DFT code", "known_error": "In our tests on 61 crystals, our DFT code and VASP agreed within 0.05 eV on a centre and 1 point on a share nine times in ten, but another choice of orbitals often changes a share by 10 to 60% of itself, and typically moves a centre by 0.1 eV, or by 0.3 for an early metal's d and 0.7 for a metal's p."}, "notes": ["Our DFT code projects the states on free atoms' orbitals, made orthogonal by Löwdin's method, and our own script averages over energy, so counts and shares are approximate.", "A shell's centre is the mean energy of the middle 80% of its filled states, over all its element's atoms, and its marks are the means around their 10% and 90% points. Its count includes its share of the bonds, so a formally empty shell has one too.", "What a shell has below the lowest energy that is counted, as in the 2s bands of N, O and F, is left out, so its count can be short.", "Energies are from the valence-band top, and states are counted down to −12 eV, or −17 for Hg 5d. A shell may have gaps between its marks, so its centre is a mean and needn't be a level. Weight in a distant band can pull a mark far out, and the centre too.", "The shares of the highest filled and the lowest empty state are means over any states that are degenerate with them. Those within 0.3 eV can differ, since a flatter band nearby can outweigh that state.", "These states are calculated without spin–orbit coupling, which would split Hg 5d.", "The remaining notes are on the crystal's structure and ground state.", "The gap in r²SCAN+rVV10 is typically 20 to 30% too narrow, by our tests.", "With spin–orbit coupling a gap in r²SCAN+rVV10 is usually too narrow, so it needn't be nearer the real one than the gap without."], "caution": "Some of these results are doubtful; see the notes after them.", "structure": {"cell": {"a": 6.349, "b": 3.65, "c": 7.223, "beta": 96.71}, "sites": [["Hg", "2a", 0, 0, 0], ["N", "4i", 0.0295, 0, 0.4319], ["F", "4i", 0.3169, 0, 0.8671]], "relaxed_in": "r²SCAN+rVV10", "starting_structure": "a calculated one from the Alexandria database"}, "values": {"filled_shells": {"Hg 5d": {"electrons_per_atom": 9.9, "centre_eV": -3.78, "lower_mark_eV": -5.1, "upper_mark_eV": -1.1}, "N 2p": {"electrons_per_atom": 3.0, "centre_eV": -4.45, "lower_mark_eV": -6.4, "upper_mark_eV": -3.1}, "F 2p": {"electrons_per_atom": 5.7, "centre_eV": -2.43, "lower_mark_eV": -4.9, "upper_mark_eV": -0.5}}, "shares_within_0.3_eV_of_the_valence_band_top_percent": {"F 2p": 65, "Hg 5d": 34, "the rest": 1}, "shares_within_0.3_eV_of_the_conduction_band_bottom_percent": {"F 2p": 20, "N 2p": 2, "Hg 5d": 1, "the rest": 77}, "shares_of_the_highest_filled_state_percent": {"F 2p": 63, "Hg 5d": 36}, "shares_of_the_lowest_empty_state_percent": {"F 2p": 20, "Hg 5d": 1, "the rest": 79}}, "ground_state": {"method": "r²SCAN+rVV10", "program": "our DFT code", "energy_above_hull_meV_per_atom": 73, "magnetic_order": "none"}, "notes_on_the_results": {"notes": ["The rest of the states lies in shells that aren't named, such as most elements' outer s, or in no orbital, as between the atoms. At the conduction-band bottom it is so large that the named shells are a poor description. Most metals' empty p shells aren't projected on, so their neighbours' counts and shares take in part of that weight."]}, "run_times": {"this_property": ["Our DFT code, r²SCAN+rVV10 single point with density of states (5 atoms, 256 k-points, 2,592-point k-mesh for the density of states): 8 s on 16 vCPUs (Intel Xeon)."]}}